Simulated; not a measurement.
{"formula": "RbSr(CO3)F", "space_group": "P-6m2", "property": "band gap under pressure", "method": {"name": "r²SCAN, from cells of slightly less and more volume with the shape and atoms relaxed, at 0 K", "program": "dft", "known_error": "In our tests of r²SCAN on nine mostly stiff crystals without moments, the gap's dE/d ln V was on average 1.0 eV from the measured one and its dE/dP 7 meV per GPa, though a soft crystal's error per GPa can be many times that."}, "notes": ["The remaining notes are on the crystal's structure and ground state.", "The gap in r²SCAN is typically 20 to 30% too narrow, by our tests."], "values": {"gap_slope_with_pressure_meV_per_GPa": 58.6, "gap_slope_with_log_volume_eV": -2.91, "least_direct_gap_slope_with_log_volume_eV": -2.91, "hydrostatic_bulk_modulus_GPa": 49.5}, "structure": {"cell": {"a": 5.291, "c": 4.794}, "sites": [["Rb", "1a", 0, 0, 0], ["Sr", "1d", "1/3", "2/3", 0.5], ["C", "1f", "2/3", "1/3", 0.5], ["O", "3k", 0.8073, 0.1927, 0.5], ["F", "1c", "1/3", "2/3", 0]], "relaxed_in": "r²SCAN", "starting_structure": "a measured one from the Crystallography Open Database"}, "ground_state": {"method": "r²SCAN", "program": "dft", "energy_above_hull_meV_per_atom": 0, "band_gap_eV": 4.77, "magnetic_order": "none"}, "notes_on_the_results": {"notes": ["With 2% less and more volume (steps of 0.02 in ln V), and the shape and atoms relaxed, the pressure changes by +1.04 and −0.94 GPa, which is a bulk modulus of 49.5 GPa. Each 1% of volume changes a by 0.33% and c by 0.34%.", "The r²SCAN gap changes by +57 meV when squeezed and by −59 meV when stretched, so dE/d ln V is −2.91 eV and dE/dP is 58.6 meV per GPa.", "The gap stays direct, so the least direct gap has nearly the same slope."]}, "run_times": {"this_property": ["r²SCAN relaxation in a fixed cell, 5 runs (7 atoms, 392 k-points): from 12 s (1 step) to 17 s (3 steps) on 4 vCPUs (AMD EPYC), summing to 73 s.", "r²SCAN single point with band energies, 3 runs (7 atoms, 5×5×5 k-mesh, bands at 28 k-points): 7 to 9 s each on 4 vCPUs (AMD EPYC), summing to 25 s.", "Together these used 6.5 vCPU-minutes."]}}